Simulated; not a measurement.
{"formula": "NH4BAsO4F", "space_group": "Cc", "property": "band gap under pressure", "method": {"name": "r²SCAN+rVV10, from cells of slightly less and more volume with the shape and atoms relaxed, at 0 K", "program": "dft", "known_error": "In our tests of r²SCAN on nine mostly stiff crystals without moments, the gap's dE/d ln V was on average 1.0 eV from the measured one and its dE/dP 7 meV per GPa, though a soft crystal's error per GPa can be many times that."}, "notes": ["Its molecules, chains or layers are only weakly bound to one another, so the modulus, and any slope per GPa, is rough.", "The remaining notes are on the crystal's structure and ground state.", "The gap in r²SCAN+rVV10 is typically 20 to 30% too narrow, by our tests."], "structure": {"cell": {"a": 4.404, "b": 8.079, "c": 12.468, "beta": 90.14}, "sites": [["N", "4a", 0, 0.1487, 0], ["H", "4a", 0.013, 0.2666, 0.032], ["H", "4a", 0.198, 0.0863, 0.0164], ["H", "4a", 0.3227, 0.4144, 0.5357], ["H", "4a", 0.4634, 0.3455, 0.4193], ["B", "4a", 0.3899, 0.3399, 0.8052], ["As", "4a", 0.397, 0.0174, 0.7223], ["O", "4a", 0.0164, 0.4695, 0.0975], ["O", "4a", 0.1179, 0.1286, 0.2226], ["O", "4a", 0.1658, 0.4736, 0.8169], ["O", "4a", 0.2236, 0.1896, 0.7729], ["F", "4a", 0.0249, 0.1777, 0.4064]], "relaxed_in": "r²SCAN+rVV10", "starting_structure": "a calculated one from the Materials Project"}, "values": {"gap_slope_with_pressure_meV_per_GPa": 60.9, "gap_slope_with_log_volume_eV": -2.38, "least_direct_gap_slope_with_log_volume_eV": -2.38, "hydrostatic_bulk_modulus_GPa": 39.2}, "ground_state": {"method": "r²SCAN+rVV10", "program": "dft", "energy_above_hull_meV_per_atom": 20, "band_gap_eV": 5.49, "magnetic_order": "none"}, "notes_on_the_results": {"notes": ["With 2% less and more volume (steps of 0.02 in ln V), and the shape and atoms relaxed, the pressure changes by +0.83 and −0.74 GPa, which is a bulk modulus of 39.2 GPa. Each 1% of volume changes a by 0.29%, b by 0.15% and c by 0.56%, and the angles too.", "The r²SCAN+rVV10 gap changes by +48 meV when squeezed and by −47 meV when stretched, so dE/d ln V is −2.38 eV and dE/dP is 60.9 meV per GPa.", "The gap stays direct, so the least direct gap has nearly the same slope."]}, "run_times": {"this_property": ["r²SCAN+rVV10 relaxation in a fixed cell, 7 runs (24 atoms, 192 k-points): from 17 s (1 step) to 50 s (6 steps) on 16 vCPUs (AMD EPYC), summing to 4.0 min.", "r²SCAN+rVV10 single point with band energies, 3 runs (24 atoms): from 9 s (48 k-points, bands at 34 k-points) to 14 s (50 k-points, bands at 68 k-points) on 16 vCPUs (AMD EPYC), summing to 36 s.", "Together these used 74 vCPU-minutes."]}}